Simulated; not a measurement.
{"fragment": "CH3CH2C", "formula": "C3H5", "face": "θ-CuAl₂(001)", "about": "Part of a network of reactions for the thermal atomic layer deposition of CuAl2 on itself. The slab was cut from the crystal at rev-vdW-DF2's lattice (a = 6.044, c = 4.870 Å), and is 7.1 Å thick, with its lowest 55% of atoms held and Al outermost. In rev-vdW-DF2 it had the lowest surface energy of 29 endings of 9 low-index faces that aren't polar, each in its smallest cell, at chemical potentials midway between those of the film's equilibria with its two neighbouring solids. In rev-vdW-DF2's tests of this slab with Cl, CO and an adatom, a finer k-mesh than the energies' moved an energy of adsorption by up to 0.07 eV (5.8%), a wider cell (where the site was the same) by 0.02 eV (1.8%), and more held layers by 0.10 eV (8.0%), where the percentages are of those energies' mean size. The film is taken to be this form of the crystal, though it may grow in another, or be amorphous.", "method": "Plane-wave PAW DFT. rev-vdW-DF2 made the structures and vibrations, from starts that learned potentials proposed, and r²SCAN+rVV10, optB88-vdW and RPBE are single points on those structures. optB88-vdW is close kin to rev-vdW-DF2, so their agreement shows little, and RPBE has no dispersion, so it binds large fragments too weakly. A star marks what is adsorbed. Each fragment is alone in its cell on a clean face, where a film that grows is crowded and rough. Energies are electronic, with no zero-point energy unless they say so. The slab is Al64Cu24, with its lowest 48 atoms held, in a cell of 1.46 nm² by 25 Å, with a dipole correction. Its k-mesh is 3×3 for structures and 3×3 for energies, which are extrapolated from a Gaussian smearing of 0.2 eV. Each energy had a search for lower electronic states. rev-vdW-DF2's also tested for a magnet, and the other methods have spin only where it found one. Free molecules and solids were relaxed in rev-vdW-DF2 too, in cells and meshes of their own, and each method has one cutoff for them and the slab. Atoms count as bonded within 1.22 times the sum of their covalent radii plus 0.1 Å, and hollows of different stacking aren't told apart. Wavenumbers are with the slab held still, so by the reduced mass the stretch of a bond to one of its atoms is too low, by up to about half where that atom is much the lighter.", "search": "The learned potential PET-MAD relaxed 112 starts, which were made by docking it at random sites. It then tried 64 changes to the lowest. Another learned potential relaxed 144 more starts. DFT relaxed 2 of the proposed structures.", "known_errors": ["Against 9 binding energies of H, O and small molecules on Ru, Rh and Ir, derived from measurements, the mean absolute error was 0.33 eV (29% of the mean size) in rev-vdW-DF2, 0.49 (43%) in r²SCAN+rVV10, 0.33 (29%) in optB88-vdW and 0.29 (25%) in RPBE. In rev-vdW-DF2, all of them were too strong. RPBE's error is mostly that of NH₃ and two alkanes, which it binds too weakly or not at all. In rev-vdW-DF2, 7 differences between them of over 0.2 eV (0.61 on average) were 25% off, and 100% had the right sign. So rev-vdW-DF2 missed our pass mark (0.2 eV and 25%, with differences under 50% off and 85% right in sign). Trends between faces are barely tested. No measured case had a halogen, a precursor or a large ligand, or was on Mo or a compound.", "A random 75 early fragments were searched again, about three times as hard and from another seed. In rev-vdW-DF2 that found a state over 0.1 eV lower (3% of a mean formation energy) in 6 of them, by at most 0.8 eV. The larger ones among them had had about 50 to 65 starts on PET-MAD, where later ones have 112."], "first_starts_that_became_something_else_on_PET-MAD": {"CH3CCH* + H*": 1}, "formation_energy_eV": {"reaction": "3 CH4(g) → CH3CH2C* + 3.5 H2(g)", "rev-vdW-DF2": 2.03, "r²SCAN+rVV10": 2.3, "optB88-vdW": 1.9, "RPBE": 2.76, "range": "0.86 eV, 38% of their mean size (0.40 eV without RPBE)", "signs": "agree"}, "in_rev-vdW-DF2": {"bonded": "C to 3 Al", "bonds_to_the_slab_Å": {"C1–Al(s)": [2.0, 2.0, 2.03]}, "own_bonds_Å": {"C1–C2": 1.53, "C2–H3": 1.11, "C2–H4": 1.11, "C2–C5": 1.53, "C5–H6": 1.1, "C5–H7": 1.1, "C5–H8": 1.1}, "bader_charge_e": -1.98, "bader_charges_e": {"C1": -1.98, "C2": 0.08, "H3": -0.02, "H4": -0.02, "C5": 0.02, "H6": -0.01, "H7": -0.03, "H8": -0.03}, "work_function_eV": {"clean": 4.06, "with_it": 4.01}, "largest_move_of_a_slab_atom_Å": 0.62, "wavenumbers_cm-1": "58 91 131 229 268 371 461 548 770 891 1036 1046 1055 1241 1277 1349 1425 1436 1441 2881 2898 2905 2967 2992", "structure_Å": "C1 0.00 0.00 1.31; C2 0.16 0.17 2.82; H3 0.43 -0.80 3.28; H4 -0.81 0.45 3.27; C5 1.21 1.21 3.23; H6 1.29 1.29 4.33; H7 2.21 0.93 2.84; H8 0.96 2.20 2.83; Al(s) 1.50 -0.57 0.11; Al(s) -1.28 -1.28 0.39; Al(s) -0.57 1.50 0.11"}, "run_times": ["a search for a fragment's poses with the learned potential PET-MAD (96 atoms): 379 s on 16 vCPUs (AMD EPYC).", "relaxations with a learned potential, and not DFT (96 atoms): 16 s on one shared H100.", "rev-vdW-DF2 relaxation of a slab, 3 runs (88 to 96 atoms): 45 to 208 s each on 16 vCPUs (AMD EPYC, Intel Xeon).", "rev-vdW-DF2 single point on a slab, with a search for lower electronic states, 3 runs (88 to 96 atoms): 29 to 1,042 s each on 16 vCPUs (AMD EPYC, Intel Xeon).", "r²SCAN+rVV10 single point on a slab, with a search for lower electronic states, 2 runs (88 to 96 atoms): 112 to 285 s each on 16 vCPUs (AMD EPYC, Intel Xeon).", "optB88-vdW single point on a slab, with a search for lower electronic states, 2 runs (88 to 96 atoms): 32 to 46 s each on 16 vCPUs (AMD EPYC).", "RPBE single point on a slab, with a search for lower electronic states, 2 runs (88 to 96 atoms): 34 to 108 s each on 16 vCPUs (AMD EPYC, Intel Xeon).", "rev-vdW-DF2 force constants of an adsorbate by finite differences in the DFT code, 2 runs (96 atoms): 824 to 923 s each on 16 vCPUs (Intel Xeon)."]}